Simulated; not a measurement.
{"formula": "Ca3P3N7", "space_group": "P2/c", "property": "electronic permittivity and Born charges", "method": {"name": "HSE06 perturbation theory, with the ions held, on the structure from r²SCAN", "program": "dft", "known_error": "In our tests of HSE06 on 19 crystals without moments, the electronic permittivity was typically 2% from the measured one, and at worst 35% too low."}, "notes": ["The indices and the reflectance, at normal incidence, hold well below the gap and above the vibrations, and the polarisability is by Clausius and Mossotti's relation. A single permittivity is a mean over directions, and the single index and the reflectance follow from the mean electronic permittivity. The principal indices are listed lowest first, and the birefringence is their spread.", "Tensors have x along a and y in the plane of a and b, and a Born tensor is that of the atom at its site's listed position, with a row for each direction of the field. An element's sites are numbered in the structure's order.", "The structure's stability wasn't tested in HSE06.", "The remaining notes are on the crystal's structure and ground state.", "The gap in r²SCAN is typically 20 to 30% too narrow, by our tests."], "caution": "Some of these results are doubtful; see the notes after them.", "values": {"electronic_permittivity": 4.14, "refractive_index": 2.04, "principal_refractive_indices": [2.0, 2.031, 2.075], "birefringence": 0.075, "reflectance_below_the_gap": 0.116, "electronic_polarisability_Å3_per_formula_unit": 19.6, "electronic_permittivity_tensor": [[4.29, 0, -0.04], [0, 4.0, 0], [-0.04, 0, 4.13]], "born_charges_e": [{"site": "Ca1", "mean": 2.46, "tensor": [[2.87, 0, 0.02], [0, 2.04, 0], [0.12, 0, 2.47]]}, {"site": "Ca2", "mean": 2.54, "tensor": [[2.69, 0.1, -0.05], [0.06, 2.7, 0.18], [-0.05, 0.18, 2.24]]}, {"site": "P1", "mean": 3.6, "tensor": [[3.37, 0, -0.32], [0, 3.44, 0], [-0.63, 0, 4.0]]}, {"site": "P2", "mean": 3.39, "tensor": [[3.74, -0.3, -0.02], [-0.46, 2.86, 0.05], [0.03, -0.32, 3.55]]}, {"site": "N1", "mean": -2.54, "tensor": [[-2.65, 0, -0.75], [0, -1.81, 0], [-1.04, 0, -3.18]]}, {"site": "N2", "mean": -2.58, "tensor": [[-3.42, 0.53, 0.08], [0.47, -2.22, -0.02], [0.01, 0.04, -2.09]]}, {"site": "N3", "mean": -2.46, "tensor": [[-2.2, -0.38, -0.35], [-0.45, -2.91, -0.5], [-0.39, -0.58, -2.26]]}, {"site": "N4", "mean": -2.66, "tensor": [[-2.61, 0.32, 0.87], [0.44, -2.27, -0.22], [1.18, -0.07, -3.09]]}]}, "structure": {"cell": {"a": 6.635, "b": 7.141, "c": 7.005, "beta": 104.67}, "sites": [["Ca", "2e", 0, 0.0276, 0.25], ["Ca", "4g", 0.2328, 0.4011, 0.935], ["P", "2f", 0.5, 0.1419, 0.25], ["P", "4g", 0.3197, 0.2102, 0.5754], ["N", "2f", 0.5, 0.6954, 0.25], ["N", "4g", 0.0969, 0.2886, 0.5728], ["N", "4g", 0.3192, 0.0196, 0.0976], ["N", "4g", 0.3791, 0.2805, 0.3684]], "relaxed_in": "r²SCAN", "starting_structure": "a guess, made by putting other elements into another crystal's structure, and relaxing or resizing it with learned potentials"}, "ground_state": {"method": "r²SCAN", "program": "dft", "energy_above_hull_meV_per_atom": 16, "magnetic_order": "none"}, "notes_on_the_results": {"notes": ["Those differ slightly, which adds to the error of any difference between the runs, and can by itself fail a check.", "The field's k-mesh was a little too coarse. So HSE06's response is corrected by two thirds of the change that r²SCAN shows from that mesh to a converged one, since HSE06's electronic permittivity changed by about that share in our tests. Uncorrected, the mean electronic permittivity is 4.09."]}, "run_times": {"this_property": ["HSE06 single point (26 atoms, 8 k-points): 15 s on 16 vCPUs (Intel Xeon).", "HSE06 DFPT permittivity and Born charges with their ground state (26 atoms, 8 k-points): 4.9 min on 16 vCPUs (AMD EPYC).", "r²SCAN DFPT permittivity and Born charges with their ground state (26 atoms, 8 k-points): 40 s on 16 vCPUs (Intel Xeon).", "r²SCAN DFPT permittivity and Born charges with their ground state (26 atoms, 36 k-points, further k-points of its own for the field's response): 13 s on 16 vCPUs (AMD EPYC).", "Together these used 96 vCPU-minutes."]}}